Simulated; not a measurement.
{"material": "amorphous Ge₃₀Se₅₃S₁₇", "family": "infrared chalcogenide glasses", "design": {"base": "Se", "second": "Ge", "second_percent": 30, "third": "S", "third_percent": 17, "fourth": null, "fourth_percent": 0}, "nominal_atomic_percent": {"Ge": 30.0, "S": 17.0, "Se": 53.0}, "method": "A learned potential (a NEP) cooled 6 melts of about 100 atoms (starting temperature 1200 K) at 0.7 K/ps, under 0.3 GPa, and another, PET-MAD, annealed them. r²SCAN+rVV10 then relaxed each glass's atoms and volume at 0 K. The melts were cooled under a load, which was chosen to bring six trial glasses near their measured densities. So fast a quench leaves more disorder than a real glass has, and the composition may really crystallise or unmix. VASP then calculated the cells in r²SCAN+rVV10 at one k-point, without spin. A cell counts as relaxed if no force is over 0.15 eV/Å. A learned potential proposes how the ions follow a strain or a field, and directions in which it slides are pinned. That can leave one cell's modulus a fifth too high. The moduli are Voigt's averages, an upper bound. Neighbours are counted within 0.4 Å of the sum of their covalent radii but not across four-membered rings, and their means are over the atoms. The mean bond length averages each kind of bond's median. The formation energy is from the elements' crystals and molecules, whose runs had their own cutoff and k-meshes, with no correction. The electrons' responses are plain r²SCAN's. The spectrum is of independent electrons on a finer mesh, with the empty bands raised by HSE06's shift. Tauc's line is fitted where α is 100,000 to 400,000 per cm. The index is at 1550 nm, from that spectrum alone. The index leaves out the defects' absorption, below the Tauc gap or under 0.25 eV in r²SCAN. A nearly gapless cell's index can be a fifth from the others'.", "check_against_measurements": {"summary": "Against measurements on chalcogenide films and glasses, this method's mean error, and its root-mean-square error in a change, were: density 3% low and 4% (32 cases, and 1 with no value); Young's modulus 14% low and 20% (32 cases); index 7% high and 11% (18 cases); dielectric constant κ 4% high and 24% (8 cases, and 2 with no value); Tauc gap 22% low and 29% (27 cases). Over amorphous materials of all sorts, they were 1% high and 2% for 50 bond lengths, and 1% high and 13% for 53 coordination numbers. Between like materials the Tauc gap did no better than predicting no change. There were too few cases to judge dielectric constant κ. No formation energy or thermal conductivity was compared.", "properties": {"density": {"bar": "met", "least_change_taken_as_resolved": "10%"}, "Young's modulus": {"bar": "missed, with an error in a change of 20%, against a bar of 13% and 44% for predicting no change", "least_change_taken_as_resolved": "22%"}, "refractive index": {"bar": "missed, with an error in a change of 11%, against a bar of 3.5% and 22% for predicting no change", "least_change_taken_as_resolved": "13%"}, "mean bond length": {"bar": "missed, with an error in a change of 2.7% among films, against a bar of 2% and 22% for predicting no change", "least_change_taken_as_resolved": "4%"}, "mean coordination number": {"bar": "missed, with an error in a change of 13% (15% among films), against a bar of 10% and 69% for predicting no change", "least_change_taken_as_resolved": "17%"}}, "failed": {"Tauc gap, between like materials": "an error in a change of 29%, against a bar of 9% and 24% for predicting no change"}}, "remarks": ["Tauc's line is fitted to the cells' mean r²SCAN spectrum of independent electrons, raised by that much, where α is 100,000 to 400,000 cm⁻¹."], "density_g_per_cm3": {"mean": 3.809, "standard_error": 0.044, "cells": 6}, "youngs_modulus_gpa": {"mean": 15.531, "standard_error": 0.465, "cells": 6}, "refractive_index": {"mean": 2.393, "standard_error": 0.024, "cells": 4}, "static_dielectric_constant": {"mean": 8.01, "standard_error": 0.394, "cells": 4}, "tauc_gap_ev": {"mean": 1.735, "standard_error": 0.091, "cells": 4}, "mean_coordination": {"mean": 2.6, "standard_error": 0.0, "cells": 6}, "mean_bond_length_angstrom": {"mean": 2.34, "standard_error": 0.001, "cells": 6}, "formation_energy_ev_per_atom": {"mean": -0.194, "standard_error": 0.002, "cells": 6}, "reuss_lower_bound_on_youngs_modulus_gpa": 12.812, "neighbours": {"Ge": {"S": {"number": 1.078, "median_distance_angstrom": 2.244}, "Se": {"number": 2.872, "median_distance_angstrom": 2.378}}, "S": {"Ge": {"number": 1.902, "median_distance_angstrom": 2.244}, "Se": {"number": 0.118, "median_distance_angstrom": 2.218}}, "Se": {"Ge": {"number": 1.626, "median_distance_angstrom": 2.378}, "S": {"number": 0.038, "median_distance_angstrom": 2.218}, "Se": {"number": 0.358, "median_distance_angstrom": 2.352}}}, "spectrum": {"note": "Near and below the gap it includes the defect states that so fast a quench leaves.", "photon_energy_ev": [0.7, 1.2, 1.7, 2.2, 2.7, 3.2, 3.7, 4.2, 4.7], "epsilon_2": [0.0, 0.0, 0.077, 1.034, 2.086, 3.72, 4.743, 4.969, 5.165]}, "notes_on_the_results": {"remarks": ["HSE06's highest filled and lowest empty levels at Γ, which may be a defect's, lie 1.37, 1.33, 1.54, 1.58 eV apart in the cells. It puts the six levels on each side of the gap 0.60 eV further apart, on average, than r²SCAN does.", "The cells' own indices are 2.438, 2.410, 2.399, 2.324, and those cells' mean density is 3.846 g/cm³."]}, "run_times": ["melt and quench on a learned NEP in LAMMPS, and an anneal on PET-MAD-S 1.6, 6 runs (100 atoms): 736 to 859 s each on 4 vCPUs (AMD EPYC, Intel Xeon).", "r²SCAN+rVV10 relaxation in VASP, 6 runs (100 atoms): 489 to 2,686 s each on 16 vCPUs (AMD EPYC).", "r²SCAN response to a field in VASP, 4 runs (100 atoms): 1,074 to 2,662 s each on 16 vCPUs (AMD EPYC, Intel Xeon).", "r²SCAN+rVV10 force constants in VASP, 4 runs (100 atoms): 486 to 1,100 s each on 16 vCPUs (AMD EPYC, Intel Xeon).", "r²SCAN+rVV10 elastic constants in VASP, 6 runs (100 atoms): 920 to 1,510 s each on 16 vCPUs (AMD EPYC, Intel Xeon).", "HSE06 levels in VASP, 4 runs (100 atoms): 180 to 247 s each on 16 vCPUs (AMD EPYC).", "r²SCAN optical spectrum in VASP, 4 runs (100 atoms): 579 to 915 s each on 16 vCPUs (AMD EPYC, Intel Xeon)."]}